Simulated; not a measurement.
{"formula": "GdAg2In", "space_group": "Fm-3m", "property": "altermagnetism and spin splitting", "method": {"name": "r²SCAN", "program": "dft", "known_error": "Its classing of a given order agreed with a second analysis for all 137 antiferromagnets in our tests, so it is as sure as the calculated order and structure."}, "notes": ["In the calculated order, spins are opposed in half of the Gd–Gd pairs at 4.95 Å and in all at 6.99 Å. The real crystal's pattern can be another.", "The remaining notes are on the crystal's structure and ground state.", "r²SCAN can choose the wrong magnetic order in a metal."], "values": {"is_altermagnet": false, "largest_spin_moment_within_a_sphere_μB": 7.13}, "structure": {"cell": {"a": 6.994}, "sites": [["Gd", "4a", 0, 0, 0], ["Ag", "8c", 0.25, 0.25, 0.25], ["In", "4b", 0.5, 0.5, 0.5]], "relaxed_in": "r²SCAN", "starting_structure": "a measured one from the Crystallography Open Database"}, "ground_state": {"method": "r²SCAN", "program": "dft", "energy_above_hull_meV_per_atom": 0, "magnetic_order": "antiferromagnetic"}, "notes_on_the_results": {"notes": ["It isn't an altermagnet, since a translation takes one spin's atoms to the other's, which makes the two spins' bands the same at every k-point. None of the orders that were searched is one."]}}